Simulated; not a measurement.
{"formula": "LaCuMg2S4", "space_group": "Cmcm", "property": "phonon spectrum", "method": {"name": "harmonic phonons by finite displacements in r²SCAN", "program": "Our DFT code for the forces and phonopy 4.13 for the interpolation, with our own scripts for the force constants and sums", "known_error": "In our tests of r²SCAN, 11 of 136 crystals with a measured structure had an imaginary mode, and in 7 crystals whose lowest mode was at 20i to 73i cm⁻¹, VASP's lay within 9 cm⁻¹ of it."}, "notes": ["The force constants are from frozen waves at 6 distinct wavevectors, on a superlattice that is at least 7 Å across.", "The LO–TO splitting is from Born charges and ε∞ found by perturbation theory in our DFT code with r²SCAN.", "The zone's boundary is listed only where a wave doubles the cell.", "The dispersion's lines are in the reciprocal axes of the conventional cell, and run from Γ up to the wave that doubles the primitive cell. A point with * is interpolated, which is least sure for the lowest branches, and can make a real mode imaginary. At ζ = 0 the longitudinal modes have their shift for that direction. On a superlattice under 10 Å across, a low mode with * can be off by half or more, as one was in our test of HfVGe.", "A negative frequency is an imaginary one.", "Wavevectors q are in the reciprocal axes of the conventional cell. After ≡ comes the shortest equivalent one.", "The remaining notes are on the crystal's structure and ground state.", "r²SCAN puts Cu's and Ag's filled d levels too high, so such a compound's gap is typically 0.6 to 1.1 eV too narrow, and can close."], "caution": "Some of these results are doubtful; see the notes after them.", "values": {"has_imaginary_modes": true, "most_imaginary_frequency_cm-1": -46, "most_imaginary_at": "Γ", "highest_frequency_cm-1": 377, "optical_frequencies_at_gamma_cm-1": [-46, 60, 66, 78, 90, 91, 94, 94, 99, 102, 103, 128, 131, 138, 149, 151, 155, 158, 163, 168, 178, 180, 186, 189, 200, 209, 218, 228, 229, 230, 235, 246, 258, 267, 271, 271, 274, 294, 299, 306, 317, 318, 322, 357, 377], "frequencies_at_zone_boundary_cm-1": {"q = (1, 0, 0) ≡ (0, 1, 0)": [-23, 46, 57, 58, 71, 77, 83, 86, 92, 96, 97, 99, 102, 104, 130, 131, 133, 138, 150, 151, 162, 165, 168, 173, 177, 183, 185, 203, 209, 215, 223, 229, 235, 235, 248, 258, 264, 267, 280, 291, 315, 316, 317, 317, 323, 330, 360, 365], "q = (1/2, 1/2, 0)": [-20, 63, 77, 82, 83, 93, 101, 111, 115, 120, 121, 122, 138, 147, 148, 152, 156, 162, 164, 167, 171, 172, 190, 193, 203, 203, 206, 215, 218, 218, 228, 229, 230, 232, 260, 261, 261, 275, 280, 280, 296, 298, 304, 309, 337, 338, 360, 360], "q = (0, 0, 1/2)": [25, 25, 39, 39, 62, 62, 64, 64, 96, 96, 99, 99, 106, 106, 135, 135, 140, 140, 152, 152, 161, 161, 175, 175, 186, 186, 195, 195, 215, 215, 230, 230, 240, 240, 258, 258, 268, 268, 275, 275, 296, 296, 318, 318, 339, 339, 373, 373], "q = (1, 0, 1/2) ≡ (0, 1, 1/2)": [32, 32, 58, 58, 77, 77, 84, 84, 96, 96, 102, 102, 102, 102, 128, 128, 139, 139, 144, 144, 167, 167, 175, 175, 176, 176, 198, 198, 208, 208, 224, 224, 235, 235, 252, 252, 269, 269, 279, 279, 317, 317, 319, 319, 332, 332, 358, 358], "q = (1/2, 1/2, 1/2)": [36, 36, 81, 81, 90, 90, 110, 110, 112, 112, 122, 122, 145, 145, 147, 147, 160, 160, 165, 165, 172, 172, 197, 197, 203, 203, 206, 206, 216, 216, 228, 228, 231, 231, 261, 261, 267, 267, 279, 279, 297, 297, 311, 311, 336, 336, 360, 360]}, "dispersion_cm-1": {"(ζ, 0, 0)": {"ζ = 0": [-46, 0, 0, 0, 60, 66, 78, 90, 91, 94, 94, 99, 102, 104, 128, 131, 138, 149, 151, 155, 158, 163, 178, 180, 186, 189, 193, 200, 209, 218, 228, 230, 235, 246, 259, 267, 271, 271, 274, 294, 294, 299, 306, 318, 322, 352, 357, 377], "ζ = 1/2*": [-20, 63, 78, 82, 83, 92, 102, 112, 115, 120, 120, 124, 140, 141, 146, 153, 157, 162, 164, 169, 171, 182, 184, 193, 199, 202, 206, 209, 214, 224, 225, 227, 235, 252, 258, 262, 262, 263, 280, 280, 296, 298, 302, 311, 335, 340, 360, 360], "ζ = 1": [-23, 46, 57, 58, 71, 77, 83, 86, 92, 96, 97, 99, 102, 104, 130, 131, 133, 138, 150, 151, 162, 165, 168, 173, 177, 183, 185, 203, 209, 215, 223, 229, 235, 235, 248, 258, 264, 267, 280, 291, 315, 316, 317, 317, 323, 330, 360, 365]}, "(0, ζ, 0)": {"ζ = 0": [-46, 0, 0, 0, 60, 66, 78, 90, 91, 94, 94, 99, 103, 113, 128, 131, 140, 149, 151, 155, 158, 163, 168, 178, 180, 186, 189, 209, 218, 228, 229, 230, 230, 235, 259, 262, 267, 271, 274, 294, 297, 306, 317, 318, 322, 335, 357, 377], "ζ = 1/2*": [-28, 30, 39, 58, 67, 67, 71, 87, 95, 95, 96, 97, 98, 104, 130, 132, 137, 143, 147, 156, 160, 169, 171, 175, 177, 182, 184, 206, 217, 221, 232, 233, 236, 238, 240, 247, 268, 274, 287, 288, 304, 309, 317, 317, 323, 334, 357, 371], "ζ = 1": [-23, 46, 57, 58, 71, 77, 83, 86, 92, 96, 97, 99, 102, 104, 130, 131, 133, 138, 150, 151, 162, 165, 168, 173, 177, 183, 185, 203, 209, 215, 223, 229, 235, 235, 248, 258, 264, 267, 280, 291, 315, 316, 317, 317, 323, 330, 360, 365]}, "(0, 0, ζ)": {"ζ = 0": [-12, 0, 0, 0, 60, 66, 78, 90, 91, 94, 99, 102, 103, 108, 128, 131, 138, 149, 151, 155, 158, 163, 168, 180, 184, 189, 194, 200, 209, 218, 229, 230, 235, 246, 253, 259, 271, 271, 274, 279, 294, 299, 317, 318, 322, 357, 365, 377], "ζ = 1/4*": [16, 16, 20, 34, 54, 63, 73, 83, 94, 94, 98, 102, 103, 108, 131, 133, 137, 148, 150, 154, 159, 165, 167, 181, 182, 189, 194, 198, 212, 218, 229, 230, 237, 244, 254, 260, 267, 272, 273, 278, 294, 298, 317, 318, 328, 350, 369, 376], "ζ = 1/2": [25, 25, 39, 39, 62, 62, 64, 64, 96, 96, 99, 99, 106, 106, 135, 135, 140, 140, 152, 152, 161, 161, 175, 175, 186, 186, 195, 195, 215, 215, 230, 230, 240, 240, 258, 258, 268, 268, 275, 275, 296, 296, 318, 318, 339, 339, 373, 373]}}, "density_of_states": {"bin_width_cm-1": 20, "percent_of_modes": [1, 1, 2, 5, 7, 7, 8, 7, 7, 7, 8, 8, 4, 6, 5, 5, 4, 4, 1], "percent_imaginary": 1.1}, "mean_frequency_cm-1": null, "zero_point_energy_meV_per_atom": null, "vibrational_entropy_J_per_K_mol_atoms": null, "isochoric_heat_capacity_J_per_K_mol_atoms": null}, "structure": {"cell": {"a": 3.838, "b": 12.507, "c": 12.87}, "sites": [["La", "4c", 0, 0.1185, 0.25], ["Cu", "4c", 0, 0.8494, 0.25], ["Mg", "8f", 0, 0.3734, 0.0553], ["S", "4a", 0, 0, 0], ["S", "4c", 0, 0.4465, 0.25], ["S", "8f", 0, 0.271, 0.6143]], "relaxed_in": "r²SCAN", "starting_structure": "a calculated one from the Alexandria database"}, "ground_state": {"method": "r²SCAN", "program": "our DFT code", "energy_above_hull_meV_per_atom": 48, "magnetic_order": "none"}, "notes_on_the_results": {"notes": ["There are imaginary modes at 3 of the 6 wavevectors that were calculated. The lowest calculated mode is 46i cm⁻¹ at Γ. It has 57% of its kinetic energy on S and 32% on La. S moves furthest. So the crystal would distort at 0 K, unless zero-point motion prevents it. Heat can make such a structure stable, which harmonic phonons can't show.", "The optical frequencies at Γ are without the shift of the longitudinal modes, which takes none above the highest.", "The sums over the modes don't count as values, since they need every mode to be real. With every imaginary mode, which is 1.1% of all, taken as a real one of the same size, the sums over the zone give a mean frequency of 192 cm⁻¹, a zero-point energy of 35.8 meV per atom, and at 298 K an entropy of 31.3 and a heat capacity of 23.0 J/(K·mol of atoms)."]}, "run_times": {"this_property": ["Our DFT code, r²SCAN single point (16 atoms, 96 k-points): 24 s on 4 vCPUs (AMD EPYC).", "Our DFT code, r²SCAN single point, 73 runs: from 12 s (16 atoms, 96 k-points) to 45 s (32 atoms, 48 k-points) on 16 vCPUs (AMD EPYC), summing to 32 min.", "Our DFT code, r²SCAN DFPT permittivity and Born charges with their ground state (16 atoms, 80 k-points, further k-points of its own for the field's response): 23 s on 16 vCPUs (AMD EPYC).", "phonopy, phonon spectrum and thermal properties from given force constants (16 atoms): 4 s on 4 vCPUs (AMD EPYC).", "phonopy, phonon density of states from given force constants (16 atoms): 3 s on 4 vCPUs (AMD EPYC).", "phonopy, phonon dispersion from given force constants (16 atoms): 2 s on 4 vCPUs (AMD EPYC).", "Together these used 8.8 vCPU-hours."]}}